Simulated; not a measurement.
{"formula": "Ag2VF8", "space_group": "C2/m", "property": "magnetic ordering temperature, exchange couplings and magnons", "method": {"name": "r²SCAN linear response, with a classical Monte Carlo", "program": "The DFT code and UppASD 6.0.2"}, "notes": ["These values belong to the calculated collinear order, which may well not be the real one, and another order would have others.", "The spins are turned slightly, with all the electrons free to relax, and the energy is mapped on E = −Σ J e·e over pairs of unit vectors, so a positive J favours parallel spins.", "The model leaves out anisotropy, which can hold a collinear order against a small gain.", "The Curie–Weiss temperature is much rougher than an ordering temperature, and can have the wrong sign where couplings compete.", "A coupling's neighbours are the number of such pairs that an atom of its first site has, on average.", "An element's sites are numbered as they come in the structure.", "The remaining notes are on the crystal's structure and ground state.", "Without a U, r²SCAN+rVV10 can turn an insulating oxide or halide with moments into a metal.", "r²SCAN+rVV10 can give a metal moments that are too large, or that the real one lacks, and can choose the wrong order."], "caution": "Some of these results are doubtful; see the notes after them.", "values": {"curie_temperature_K": null, "mean_field_temperature_K": null, "curie_weiss_temperature_K": 197, "model_keeps_the_order": false, "magnon_bandwidth_meV": null, "mean_spins_with_what_they_induce_μB": {"Ag": 0.5}, "chief_couplings": [{"pair": "Ag–Ag", "distance_Å": 3.32, "neighbours": 1, "J_meV": 4.2}, {"pair": "Ag–Ag", "distance_Å": 3.42, "neighbours": 1, "J_meV": 8.3}, {"pair": "Ag–Ag", "distance_Å": 4.39, "neighbours": 2, "J_meV": 23.7}, {"pair": "Ag–Ag", "distance_Å": 6.99, "neighbours": 1, "J_meV": 1.7}, {"pair": "Ag–Ag", "distance_Å": 8.78, "neighbours": 2, "J_meV": -3.0}, {"pair": "Ag–Ag", "distance_Å": 11.2, "neighbours": 1, "J_meV": -2.2}, {"pair": "Ag–Ag", "distance_Å": 11.35, "neighbours": 1, "J_meV": -2.4}, {"pair": "Ag–Ag", "distance_Å": 11.35, "neighbours": 2, "J_meV": 0.0}]}, "structure": {"cell": {"a": 9.34, "b": 7.376, "c": 4.392, "beta": 105.76}, "sites": [["Ag", "4i", 0.3576, 0, 0.6768], ["V", "2a", 0, 0, 0], ["F", "4i", 0.1196, 0, 0.7487], ["F", "4i", 0.392, 0, 0.2007], ["F", "8j", 0.1145, 0.1713, 0.2353]], "relaxed_in": "r²SCAN+rVV10", "starting_structure": "a calculated one from the Alexandria database"}, "ground_state": {"method": "r²SCAN+rVV10", "program": "dft", "energy_above_hull_meV_per_atom": 41, "magnetic_order": "ferromagnetic", "kind_of_order_is_decided_in_this_method": false}, "notes_on_the_results": {"notes": ["An oxide or a halide without a gap is often a false metal, whose couplings can be far from the real crystal's.", "In this calculation it is a metal. The moment on F2 (0.16 μB) counts as induced, and not as a spin. Induced moments are by Hirshfeld's partitioning. Divalent silver is like divalent copper, for which KCuF₃ came out over four times too warm, and it has hardly been tested here.", "All of one atom's couplings add up to: Ag +51.0 meV. The model fades them out between 12 and 24 Å, and each sum is of the faded ones, though the chief couplings are given whole.", "Cooled in UppASD, the model ends in another collinear order, 0.54 meV per spin below this order. That gain is 2.1% of the cooled state's energy. In that state the Ag–Ag pairs at 6.43 Å that are parallel in this order have a mean cosine of −1.00, and the Ag–Ag pairs at 11.35 Å that are parallel in this order have a mean cosine of −0.33.", "In a classical Monte Carlo (UppASD) the cooled state orders at 27 K, against 202 K in mean field. Since that state isn't the collinear order that was calculated, neither of its temperatures is given as a value. In one direction its order has next to no stiffness, since its layers or chains are hardly coupled or since couplings cancel, and a lone layer or chain of such spins never quite orders. So the Monte Carlo's figure is only an estimate: the temperature at which the order spreads across the finite sample that was simulated, or across one of its layers. Whether and where the real crystal orders would depend on its anisotropy and on quantum fluctuations, which are left out.", "The response is on a k-mesh of 660 points, with a smearing of 0.1 eV.", "A metal's distant couplings converge slowly. In our test on 142 metals of up to 16 atoms, by the force theorem, a k-mesh 1.5 times as fine, with the couplings faded out by 36 Å, changed the mean-field temperature by a median 1%. It changed those stiffnesses and magnon speeds that we would give as values by a median 3%, and one in ten by over 14%, and it reversed the order's stability against small turns in 9 of the metals.", "The remaining notes are on the crystal's structure and ground state.", "The crystal's relaxation moved far from the starting structure.", "The magnetic order is undecided, since the lowest states are too close to rank with confidence."]}, "run_times": {"this_property": ["r²SCAN single point (11 atoms, 96 k-points, spin-polarised, light settings): 11 s on 4 vCPUs (AMD EPYC).", "r²SCAN single point with exchange couplings (11 atoms, 660 k-points, spin-polarised): 16 min on 8 vCPUs (Intel Xeon).", "UppASD, classical Heisenberg Monte Carlo temperature scan with the model's ground state (2 spins and 808 couplings per cell, supercells of some thousands of spins): 3.4 min on 2 vCPUs (AMD EPYC).", "UppASD, classical Heisenberg Monte Carlo temperature scan with the model's ground state, repeated with runs 16 times as long (2 spins and 808 couplings per cell, supercells of some thousands of spins): 12 min on 4 vCPUs (AMD EPYC).", "Together these used 3.1 vCPU-hours."]}}